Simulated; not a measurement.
{"film": "amorphous In–Ga oxide (In:Ga = 3:1)", "defect": "an oxygen vacancy", "method": "Plane-wave PAW DFT in VASP 6.6.1, with the potentials In_d, Ga_d_GW, Zn, O and H, at 450 eV, in a periodic amorphous cell of about 72 metal atoms, made self-consistent at the one k-point (¼, ¼, ¼). Each run begins with a rough one in PBEsol, which in a charged cell gives a BRMIX warning, as it starts from neutral atoms. Every run is a single point at a structure that r²SCAN relaxed in our DFT code, in a cell that a learned potential had quenched. A defect's structure is a minimum from a search about one site. It needn't be the lowest there, nor its charge the stable one. The cell has one defect for about 100 O, and a uniform background cancels any charge. Its O are matched to the perfect film's by the least movement, which also names any vacant site, and a distance from the defect is from the nearest of that site and its H. r²SCAN and LAK are meta-GGAs, and HSE06 is a screened hybrid. A shift is a core electron's binding energy, as XPS sees it, less its element's mean in the perfect cell. An initial-state shift has no hole, and is that of the depth of r²SCAN's 1s level, for the metals too. A shift with the hole comes from the cost in total energy of taking an electron from one atom's O 1s, In 3d, Ga 2p or Zn 2p shell and out of the cell, while the valence electrons relax, without spin, and the atoms and the other core electrons are held. That cost less the 1s level's depth is set against its mean over eight O, or two atoms of that metal, drawn at random from the perfect cell, and the difference is added to the initial-state shift. A defect's cell is aligned with the perfect one on the levels of the half of the atoms that lie furthest from the defect. The atoms described are any hydroxyl's O, the nearest metal to any H on metal and, where electrons are trapped, the nearby metal or pair of metals whose spheres gain most s electrons in r²SCAN. Beside an H, those must also match the metals that hold the electrons in our DFT code. If that leaves no O or no metal, the most changed one is added, which is that within 4 Å whose 1s level the defect moves most, up or down. In, Ga and Zn count as bonded to O within 2.65, 2.35 and 2.5 Å, and to H within 2.45, 2.2 and 2.25, and H to O within 1.3.", "film's_making": "The film is modelled by 8 cubic, periodic and stoichiometric cells of 180 atoms, with no surface and no hydrogen of their own. A learned potential cooled each from a melt, at 10 K/ps from 1,900 to 700 K, at no pressure. r²SCAN relaxed the cells to zero pressure, though a cube keeps a shear stress of about 1 GPa, and aged them: it put a vacancy (neutral, and +2) or a proton at each O, or a hydride beside each metal atom, relaxed, undid that and relaxed again, and kept any form that was over 0.04 eV lower with no O–O or metal–metal bond. A wider search can still find lower ones. A sputtered or ALD film isn't made so, and its structure may differ.", "known_errors": "An initial-state shift can have the wrong sign beside a defect: in our first 450 or so defects, r²SCAN's hole added 0.4 to 1.0 eV at a hydroxyl, and took 0.3 to 1.0 eV from a metal with trapped electrons, 0.2 ± 0.1 from a hydride's metal and 0.1 ± 0.2 from an O beside a vacancy. Beside a charged defect that was alone, with no free carriers, the shifts would be roughly 0.2 eV higher for each positive charge and lower for each negative one, which can be 100% of them, and that isn't added. The few drawn atoms leave the zero of the shifts with a hole unsure by about 0.04 eV, or 8% of a shift of 0.5 eV. In five defects' cells, a cutoff of 600 eV or four k-points moved r²SCAN's shifts by at most 0.01 eV, or 2% of their mean size. Between gases, such shifts were within about 5% of those of PySCF with all electrons, though each metal had only two or three gases. No larger cell was tried, and no second code has repeated a film.", "lab_check": "Against hydroxyls' measured O 1s shifts in eight crystalline hydroxides and oxyhydroxides, r²SCAN's were 14% (0.16 eV) off on average, mostly too small, which passes our bar of 25%. LAK's and HSE06's were 12% off. In amorphous InGaZnO₄, ZnGa₂O₄ and ZnAl₂O₄, seven separations of O 1s from a metal's line, less the same in that metal's own oxide, were 92% (0.23 eV) off in r²SCAN, which misses that bar, though the sources themselves scatter by 0.1 to 0.3 eV. The shifts of metal–metal bonds in GaSe and InSe had the right sign and were 33% too small, but are too few for a test. No shift at a vacancy or a hydride was checked.", "series": "XPS shifts: oxygen vacancies in amorphous In–Ga oxide (In:Ga = 3:1)", "cell": {"name": "cell 3, site 103", "atoms_with_no_defect": "In54 Ga18 O108", "side_Å": 13.35, "film's_density_g/cm³": 6.51}, "charge": "+2", "metals_about_the_vacant_site_in_the_perfect_film": "In4", "atoms_within_4_Å_of_the_defect_or_described_below,_by_their_numbers_in_this_cell,_xyz_in_Å": "the vacant site: 0.00 0.00 0.00; O 87: -1.83 0.43 -0.45; O 81: 0.35 1.67 0.94; In 10: 1.94 0.35 -0.12; In 27: -1.36 0.59 1.64; In 51: -0.61 0.60 -2.16; O 113: 1.60 -1.89 -0.15; O 104: 0.04 -0.67 2.39; O 152: 1.50 0.36 -2.31; In 14: 0.47 -2.52 1.51; O 127: -0.39 -1.57 -2.60; Ga 57: -3.10 -0.87 -0.14; O 159: -0.33 2.66 -1.88; In 39: -0.67 3.35 0.04; O 124: -2.83 -1.04 1.64; O 166: -0.69 -3.47 0.06; O 111: 2.99 1.24 1.61; In 45: 0.59 -3.20 -1.68; O 177: 2.96 2.23 -0.85; O 174: 2.53 -1.83 2.46; O 106: 3.93 -0.42 -0.53", "about_this_form": ["A wider search in r²SCAN has since found a lower form at this site and charge."], "atoms": [{"line": "O 1s of atom 81", "is": "the most changed O within 4 Å", "neighbours_(and_how_many_O_each_metal_has)": "In at 2.15 Å (5 O), In at 2.16 Å (5 O), In at 2.30 Å (6 O), In at 2.33 Å (6 O)", "from_the_defect_Å": 1.95, "in_the_perfect_film": "In at 2.04 Å (6 O), In at 2.07 Å (6 O), In at 2.12 Å (6 O)", "moved_from_there_Å": 1.35, "initial-state_shift_in_r²SCAN_eV": 0.6, "of_which_the_change_from_the_perfect_film_eV": 1.09, "shift_with_the_hole_eV": {"r²SCAN": 0.32, "LAK": 0.32, "HSE06": 0.34}}, {"line": "In 3d of atom 10", "is": "the most changed metal within 4 Å", "neighbours": "O at 2.17, 2.20, 2.24, 2.26, 2.27 and 2.33 Å; nearest metal Ga at 2.94 Å", "from_the_defect_Å": 1.98, "in_the_perfect_film": "O at 2.03, 2.06, 2.21, 2.31, 2.33 and 2.36 Å; nearest metal Ga at 2.93 Å", "moved_from_there_Å": 0.36, "initial-state_shift_in_r²SCAN_eV": 0.92, "of_which_the_change_from_the_perfect_film_eV": 0.78, "shift_with_the_hole_eV": {"r²SCAN": 0.74, "LAK": 0.78, "HSE06": 0.78}}], "other_atoms_within_4_Å": {"columns": "the atom (and its neighbours), its distance from the defect in Å, its initial-state shift in r²SCAN, and the change in that from the perfect film, in eV", "rows": ["O 87 (In2Ga, was In3Ga) 1.94 0.42 0.38", "In 27 (5 O, was 6 O) 2.22 -0.09 0.70", "In 51 (5 O) 2.32 0.19 -0.05", "O 113 (In4) 2.48 0.52 0.67", "O 104 (In2Ga, was In3Ga) 2.48 -0.11 0.17", "O 152 (In3Ga) 2.78 0.55 0.32", "In 14 (5 O, was 6 O) 2.97 0.23 0.27", "O 127 (In3) 3.06 0.05 0.35", "Ga 57 (4 O, was 5 O) 3.23 0.21 -0.01", "O 159 (In3, was In4) 3.28 0.09 -0.10", "In 39 (5 O, was 6 O) 3.42 0.49 0.37", "O 124 (In2Ga) 3.44 -0.15 0.23", "O 166 (In2Ga) 3.54 0.12 0.42", "O 111 (In4) 3.61 0.76 0.24", "In 45 (5 O) 3.67 0.66 0.54", "O 177 (In3Ga) 3.81 0.43 0.31", "O 174 (In4, was In3) 3.98 -0.13 0.23", "O 106 (In3) 3.99 -0.09 0.01"]}, "initial-state_shifts_in_r²SCAN_of_the_cell's_107_O": {"mean_change_from_the_perfect_film_of_the_13_within_4_Å_eV": 0.33, "greatest_eV": {"here": 0.9, "at_the_same_sites_in_the_perfect_film": 0.73}, "number_over_+0.8_eV": {"here": 3, "at_the_same_sites_in_the_perfect_film": 0}}, "rough_addition_to_the_shifts_beside_the_defect_if_it_were_alone,_with_no_background_or_free_carriers,_as_a_point_charge_in_the_film's_calculated_static_permittivity_eV": 0.34, "mean_seconds_for_one_hole_on_16_vCPUs,_with_the_last_two_starting_from_r²SCAN's_orbitals": {"the start in PBEsol": 257, "r²SCAN": 352, "LAK": 478, "HSE06": 2134}, "run_times": ["r²SCAN ground state, with core levels and field gradients, in VASP, 2 runs (179 to 180 atoms): 660 to 746 s each on 16 vCPUs (AMD EPYC, Intel Xeon).", "single points with a core hole in r²SCAN, then LAK, then HSE06, in VASP, 2 runs (179 atoms): 3,093 to 3,353 s each on 16 vCPUs (Intel Xeon).", "LAK ground state, with core levels and field gradients, in VASP (179 atoms): 847 s on 16 vCPUs (Intel Xeon).", "HSE06 ground state, with core levels and field gradients, in VASP (179 atoms): 3,842 s on 16 vCPUs (AMD EPYC)."]}